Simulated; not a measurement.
{"series": "Permittivity and gap: anatase TiO₂ with 1 Sc for Ti and 1 M for Ti in 8 formula units, in the lowest arrangement found, stress-free", "what_changes": "M", "about": "These values are gathered from the members' own records, and the series may have further members that aren't given here. A pair of members is compared in the methods that have both. The methods disagree on it if two put it in opposite orders, each by more than any stated margin, and it's otherwise too close to tell if one is within that margin. Signs are counted likewise. A percentage is null where the mean size is within the margin. Agreement between methods doesn't show that they're right.", "quantities": [{"quantity": "1000 over the mean static permittivity"}, {"quantity": "the permittivity between fields of ±1 MV/cm along the most polarisable axis", "methods_and_checks": ["DFT in VASP at 0 K, in small ordered cells, from structures that the learned potential PET-MAD proposed. Each functional has its own relaxations. Of the checks against measurements that bear on such cells, r²SCAN+rVV10 passed none and missed 1, as the members' records say. A doped cell is one arrangement in one shape of cell, either of which can decide the sign of a change."], "agreement": {"margin": 1.9, "all methods": {"on_each_pair's_order": {"agree": 5, "disagree": 0, "too_close_to_tell": 1}}, "LDA against r²SCAN+rVV10": {"on_each_pair's_order": {"agree": 5, "disagree": 0, "too_close_to_tell": 1}, "mean_difference": -9.1, "mean_absolute_difference_as_percent_of_the_mean_size": 15.1}}}, {"quantity": "the gap, in eV", "methods_and_checks": ["DFT in VASP at 0 K, in small ordered cells, from structures that the learned potential PET-MAD proposed. Each functional has its own relaxations, but for the hybrids and any G₀W₀, which are on the r²SCAN+rVV10 structures. Of the checks against measurements that bear on such cells, HSE06 passed 1 and missed none, as the members' records say. A doped cell is one arrangement in one shape of cell, either of which can decide the sign of a change."], "agreement": {"margin": 0.02, "all methods": {"on_each_pair's_order": {"agree": 6, "disagree": 0}}, "LDA against r²SCAN+rVV10": {"on_each_pair's_order": {"agree": 6, "disagree": 0}, "mean_difference": -0.352, "mean_absolute_difference_as_percent_of_the_mean_size": 13.9}, "HSE06 against r²SCAN+rVV10": {"on_each_pair's_order": {"agree": 6, "disagree": 0}, "mean_difference": 1.15, "mean_absolute_difference_as_percent_of_the_mean_size": 45.6}, "dielectric-dependent hybrid against r²SCAN+rVV10": {"on_each_pair's_order": {"agree": 6, "disagree": 0}, "mean_difference": 1.1, "mean_absolute_difference_as_percent_of_the_mean_size": 43.3}}}]}